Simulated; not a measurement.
{"formula": "Ca5SnTe6", "space_group": "C2/m", "property": "electric field gradients and quadrupole couplings", "method": {"name": "r²SCAN+rVV10", "program": "dft", "known_error": "In our tests on 74 crystals, 83 quadrupole couplings of various elements lay typically 10% from the measured ones, and within 25% four times in five, though small ones can be far off."}, "notes": ["The gradients are for atoms at rest. Vzz is the tensor's principal value of largest size. A coupling is the size of eQVzz/h, for the isotope's tabulated quadrupole moment Q (Stone, IAEA, INDC(NDS)-0833, 2021). A site's number counts its element's sites in the structure's order.", "Spin–orbit coupling is left out, which can move the gradients at and beside Sn and Te. In our tests it moved some heavy elements' by next to nothing, and Bi's in Bi₂Se₃ by over half.", "The remaining notes are on the crystal's structure and ground state.", "The gap in r²SCAN+rVV10 is typically 20 to 30% too narrow, by our tests."], "caution": "Some of these results are doubtful; see the notes after them.", "structure": {"cell": {"a": 7.788, "b": 13.488, "c": 7.787, "beta": 109.47}, "sites": [["Ca", "2a", 0, 0, 0], ["Ca", "4g", 0, 0.3348, 0], ["Ca", "4h", 0, 0.1671, 0.5], ["Sn", "2d", 0, 0.5, 0.5], ["Te", "4i", 0.2492, 0, 0.7496], ["Te", "8j", 0.2495, 0.1669, 0.2494]], "relaxed_in": "r²SCAN+rVV10", "starting_structure": "a calculated one from the Alexandria database"}, "values": {"sites": {"Ca1": {"Vzz_1e21_V_per_m2": 0.125, "asymmetry": 0.2, "Vzz_axis": "towards a neighbouring Te", "isotope": "43Ca", "quadrupole_coupling_size_MHz": 0.124, "highest_NQR_line_MHz": 0.026}, "Ca2": {"Vzz_1e21_V_per_m2": -0.066, "asymmetry": 0.1, "Vzz_axis": "towards a neighbouring Te", "isotope": "43Ca", "quadrupole_coupling_size_MHz": 0.065, "highest_NQR_line_MHz": 0.014}, "Ca3": {"Vzz_1e21_V_per_m2": 0.016, "asymmetry": 0.56, "Vzz_axis": "at 44° to its shortest bond (to Te)", "isotope": "43Ca", "quadrupole_coupling_size_MHz": 0.016, "highest_NQR_line_MHz": 0.003}, "Sn": {"Vzz_1e21_V_per_m2": -0.085, "asymmetry": 0.83}, "Te1": {"Vzz_1e21_V_per_m2": 11.0, "asymmetry": 0.02}, "Te2": {"Vzz_1e21_V_per_m2": 11.2, "asymmetry": 0.02}}}, "ground_state": {"method": "r²SCAN+rVV10", "program": "dft", "energy_above_hull_meV_per_atom": 19, "magnetic_order": "none"}, "notes_on_the_results": {"notes": ["Where the asymmetry is near 1, Vzz's sign and axis say little."]}, "run_times": {"this_property": ["r²SCAN+rVV10 single point with electric field gradients (12 atoms, 5×5×5 k-mesh): 13 s on 16 vCPUs (AMD EPYC)."]}}